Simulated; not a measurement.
{"material": "amorphous SiO₂/largely crystalline HfO₂ with an oxide layer of 50% Al and 50% Bi", "family": "dipole layers between amorphous silica and largely crystalline hafnia", "design": {"dopant": "Bi", "codopant": "Al", "share": 50}, "added_cations_1e14_per_cm2": {"Al": 3.63, "Bi": 3.63}, "method": "Learned potentials made this structure. NEP89 quenched the two films, and PET-MAD relaxed them, and then, with every mass set to 25 u, melted the middle of the stack at 5000 K, held it at 3200 K for 4.5 ps, cooled it to 1400 K in 9 ps and then to 100 K, and relaxed it. r²SCAN at 500 eV (PAW, Γ point, dipole correction) then relaxed it for up to 12 steps, towards 0.12 eV/Å. Atoms tagged 0 stayed where the potentials put them, and those tagged 2 moved as one body. The undoped stacks' and crystalline oxides' values were calculated beforehand in the DFT code, with the same PAW files. A threshold shift is the vacuum step of a blank, which is the same stack with a layer of HfO₂, less this stack's.", "check_against_measurements": "This method missed its check: for six elements, differences between mean shifts were 0.32 V off, where 0.25 was allowed and predicting no change gives 0.44. That supports a large change's direction, and not its size. The other quantities are unchecked. Measured with Al alone, in other stacks: +40 mV for each 10¹⁴/cm² (Suarez-Segovia et al., IEEE Electron Device Letters), and +0.12 V for 0.56 nm of its oxide (Zheng et al., IEEE Transactions on Electron Devices, 2022). No measured shift was compared for Bi.", "limits": "There is no silicon channel, gate metal or fixed charge, and the layer was put at the interface by hand. The potentials have no explicit long-range electrostatics. PET-MAD's energies favour large dipoles more than r²SCAN's do, so it probably exaggerates differences between layers. The slab's free faces can set its gap. The melt's height is fixed by an assumed volume for each oxide, which the added thickness mostly repeats.", "note": "This is one small glass. Its step scatters from glass to glass by 0.6 to 1.2 V, depending on the layer, so only the mean of many is a prediction. A state's shares are as the DFT code divides it among the atoms, and another division would give other shares.", "zero_of_the_shifts": "The blank only adds HfO₂ to HfO₂, which should shift nothing, yet its vacuum step lies 0.26 ± 0.05 V from that of the stack with no layer, for an unknown cause. So the zero of these shifts is unsure by about that much, and those from the blank were mostly more negative than the measured ones.", "threshold_shift_of_all_cells_V": {"mean": -0.333, "standard_error": 0.073, "cells": 126, "mean_from_the_stack_with_no_layer": -0.07}, "r2SCAN": {"vacuum_step_hafnia_less_silica_eV": -1.055, "slab_gap_eV": 3.71, "highest_filled_state_shares": {"Si": 0.0, "O": 0.95, "Hf": 0.04, "Bi": 0.01, "Al": 0.0}, "lowest_empty_state_shares": {"Si": 0.02, "O": 0.45, "Hf": 0.03, "Bi": 0.48, "Al": 0.01}, "threshold_shift_V": 0.434, "largest_force_left_eV_per_angstrom": 0.097, "dopants": {"Al": {"effective_coordination_number": 3.92, "oxygen_bond_angstrom": 1.782, "share_of_its_oxygens_on_Si": 0.57, "share_of_its_oxygens_on_Hf": 0.36}, "Bi": {"effective_coordination_number": 3.29, "oxygen_bond_angstrom": 2.204, "share_of_its_oxygens_on_Si": 0.31, "share_of_its_oxygens_on_Hf": 0.62}}, "Si_O_Si_bridges": 43, "oxygens_on_one_Si": 10, "O_O_bonds": 0}, "structure_from_the_learned_potentials": {"cell_angstrom": [10.5, 10.5, 29.0], "elements": "Si O O Si Si O O O O Si O O O Si O Si O Si O O O O Si O Si Si Si Si O O Si O O O Si Si Si Si O O O O Si O O O Si O O O O O O O O Si O O O O O O O O O Si O Si O Si O Si O O O Hf O O Hf O Hf Hf Hf O O Hf Hf O Hf O O O Hf O Hf O O O O O Hf Hf O O Hf O Hf O O O O O O Hf Hf O O Hf O O O O O Hf O Hf O O O Hf O Hf O O O Hf Hf O O Hf O O O O Bi Al Al Bi O Al O O O O O Al O Bi Bi O O O O O", "tags": "01111010111010101101110001110011001101001000010100111111110111100010000121221121212121122221121111212221221111211112212212112222221221121211212111111111111111111111", "positions_angstrom": [[6.169, 8.598, 8.45], [0.299, 6.598, 10.974], [9.368, 2.998, 9.812], [10.373, 9.829, 10.474], [7.13, 1.736, 13.387], [3.147, 6.063, 6.691], [9.041, 4.687, 11.826], [7.966, 6.501, 5.948], [5.328, 7.843, 9.763], [8.851, 6.768, 14.566], [2.079, 1.97, 13.104], [3.481, 0.656, 8.111], [6.976, 2.921, 14.455], [1.668, 5.991, 7.381], [7.589, 5.779, 14.907], [1.436, 3.488, 6.082], [9.316, 0.888, 20.13], [3.964, 6.554, 13.784], [7.749, 8.847, 8.641], [4.059, 5.346, 10.154], [5.331, 0.979, 10.115], [2.852, 7.652, 10.892], [9.06, 3.06, 6.428], [9.16, 4.525, 7.072], [2.323, 1.757, 8.298], [1.294, 3.327, 12.691], [9.124, 3.134, 11.432], [1.44, 7.454, 10.154], [2.502, 4.258, 5.069], [5.231, 5.897, 5.291], [8.602, 7.722, 9.46], [7.845, 0.502, 14.154], [0.892, 1.212, 8.82], [1.892, 6.64, 8.861], [9.289, 6.253, 11.563], [2.027, 0.442, 12.555], [6.396, 6.218, 6.435], [4.302, 6.909, 10.712], [6.425, 4.864, 7.372], [9.197, 1.808, 7.461], [8.374, 1.264, 17.852], [5.918, 7.503, 7.29], [6.14, 3.351, 6.795], [2.119, 2.193, 6.746], [5.834, 2.175, 7.865], [2.915, 2.966, 9.259], [3.899, 4.96, 5.718], [0.967, 4.247, 13.937], [10.445, 3.09, 5.487], [4.702, 3.563, 6.046], [4.658, 6.75, 12.294], [5.669, 1.193, 12.818], [2.064, 4.142, 11.498], [3.4, 0.398, 11.682], [7.896, 2.274, 12.034], [4.694, 1.401, 11.53], [4.374, 2.986, 11.415], [9.392, 0.434, 9.812], [7.493, 2.953, 5.912], [10.462, 2.605, 12.123], [8.083, 6.59, 10.503], [0.972, 8.938, 9.653], [0.696, 10.408, 11.762], [9.209, 6.753, 8.279], [0.376, 6.528, 6.46], [5.028, 0.92, 8.529], [9.271, 8.652, 10.657], [9.854, 1.72, 8.943], [5.696, 10.062, 8.029], [9.309, 6.097, 6.83], [1.32, 4.409, 7.442], [3.364, 3.91, 10.545], [7.484, 10.126, 22.114], [0.55, 8.68, 18.263], [2.23, 2.39, 23.879], [5.734, 3.762, 22.404], [2.353, 6.83, 14.104], [9.306, 8.721, 20.247], [3.986, 6.345, 23.507], [6.286, 9.833, 16.372], [2.234, 3.76, 22.406], [5.683, 9.893, 18.434], [9.233, 9.012, 22.406], [5.945, 0.994, 19.649], [5.736, 5.2, 23.93], [7.664, 2.092, 19.8], [0.474, 7.299, 19.788], [7.482, 7.6, 21.922], [0.486, 6.347, 23.507], [0.481, 7.599, 21.922], [9.233, 7.641, 23.88], [5.724, 8.774, 20.224], [2.29, 9.995, 18.584], [5.735, 10.45, 23.929], [2.254, 4.837, 18.448], [7.573, 8.931, 18.396], [7.46, 6.079, 18.148], [7.397, 3.604, 18.573], [2.231, 7.64, 23.882], [2.344, 0.972, 20.016], [2.233, 9.011, 22.408], [7.485, 6.347, 23.506], [3.978, 7.599, 21.923], [10.286, 6.452, 15.263], [0.484, 1.097, 23.504], [0.484, 10.124, 22.116], [0.555, 2.102, 19.835], [5.77, 6.246, 20.067], [2.373, 4.891, 16.312], [4.044, 8.681, 18.273], [0.48, 2.348, 21.92], [4.004, 5.986, 18.255], [9.186, 6.219, 20.026], [9.156, 4.782, 18.528], [7.51, 7.402, 19.802], [9.234, 10.45, 23.93], [3.977, 2.348, 21.92], [5.694, 4.756, 18.645], [0.485, 4.876, 22.117], [2.234, 10.449, 23.93], [2.168, 3.51, 20.152], [5.731, 2.392, 23.875], [2.235, 6.225, 19.996], [3.994, 7.336, 19.82], [2.236, 5.199, 23.931], [3.984, 1.098, 23.505], [9.231, 2.392, 23.876], [3.984, 4.875, 22.116], [5.731, 7.641, 23.878], [9.234, 3.762, 22.404], [4.767, 7.664, 14.692], [7.484, 1.098, 23.503], [3.983, 10.124, 22.116], [4.024, 0.687, 18.052], [3.958, 3.486, 18.264], [5.733, 9.012, 22.405], [4.049, 2.12, 19.711], [7.479, 2.351, 21.919], [5.592, 3.481, 20.3], [9.403, 9.998, 18.558], [9.235, 5.2, 23.93], [9.33, 3.499, 20.228], [7.485, 4.877, 22.114], [2.26, 8.739, 20.241], [0.87, 8.976, 15.334], [7.891, 9.907, 15.498], [1.378, 5.587, 14.947], [3.977, 0.468, 15.467], [0.332, 3.318, 18.14], [7.238, 4.172, 15.599], [8.082, 8.149, 15.109], [0.586, 0.738, 18.256], [5.687, 4.546, 16.466], [9.103, 6.984, 12.991], [0.439, 5.86, 18.254], [3.991, 4.14, 15.752], [4.219, 5.04, 14.262], [9.898, 2.122, 16.54], [6.193, 7.289, 16.129], [9.507, 10.04, 16.285], [2.156, 10.079, 13.917], [2.245, 10.007, 16.493], [8.776, 3.974, 16.491], [3.694, 2.445, 15.549]]}, "structure_after_r2SCAN": {"cell_angstrom": [10.5, 10.5, 29.0], "elements": "Si O O Si Si O O O O Si O O O Si O Si O Si O O O O Si O Si Si Si Si O O Si O O O Si Si Si Si O O O O Si O O O Si O O O O O O O O Si O O O O O O O O O Si O Si O Si O Si O O O Hf O O Hf O Hf Hf Hf O O Hf Hf O Hf O O O Hf O Hf O O O O O Hf Hf O O Hf O Hf O O O O O O Hf Hf O O Hf O O O O O Hf O Hf O O O Hf O Hf O O O Hf Hf O O Hf O O O O Bi Al Al Bi O Al O O O O O Al O Bi Bi O O O O O", "tags": "01111010111010101101110001110011001101001000010100111111110111100010000121221121212121122221121111212221221111211112212212112222221221121211212111111111111111111111", "positions_angstrom": [[6.169, 8.598, 8.45], [0.381, 6.605, 10.91], [9.495, 3.049, 9.786], [10.434, 9.861, 10.441], [7.34, 1.728, 13.264], [3.147, 6.063, 6.691], [9.145, 4.73, 11.827], [7.966, 6.501, 5.948], [5.356, 7.854, 9.734], [9.196, 6.809, 14.502], [2.126, 1.9, 13.151], [3.481, 0.656, 8.111], [7.323, 2.886, 14.375], [1.668, 5.991, 7.381], [7.931, 5.814, 14.784], [1.436, 3.488, 6.082], [9.86, 0.961, 19.906], [4.282, 6.59, 13.721], [7.749, 8.847, 8.641], [4.066, 5.358, 10.114], [5.427, 0.998, 10.09], [2.914, 7.669, 10.875], [9.06, 3.06, 6.428], [9.16, 4.525, 7.072], [2.323, 1.757, 8.298], [1.403, 3.284, 12.718], [9.238, 3.19, 11.395], [1.502, 7.498, 10.132], [2.502, 4.258, 5.069], [5.231, 5.897, 5.291], [8.624, 7.74, 9.453], [8.093, 0.459, 13.918], [0.892, 1.212, 8.82], [1.892, 6.64, 8.861], [9.396, 6.287, 11.53], [2.139, 0.406, 12.503], [6.396, 6.218, 6.435], [4.351, 6.913, 10.664], [6.425, 4.864, 7.372], [9.197, 1.808, 7.461], [8.886, 1.351, 17.643], [5.918, 7.503, 7.29], [6.14, 3.351, 6.795], [2.119, 2.193, 6.746], [5.834, 2.175, 7.865], [2.939, 2.959, 9.252], [3.899, 4.96, 5.718], [1.181, 4.197, 13.994], [10.445, 3.09, 5.487], [4.702, 3.563, 6.046], [4.834, 6.782, 12.194], [5.816, 1.247, 12.776], [2.144, 4.098, 11.515], [3.5, 0.483, 11.617], [7.983, 2.308, 11.88], [4.812, 1.452, 11.5], [4.485, 3.033, 11.371], [9.397, 0.45, 9.824], [7.493, 2.953, 5.912], [10.525, 2.644, 12.167], [8.138, 6.625, 10.534], [1.042, 8.98, 9.618], [0.783, 10.462, 11.696], [9.209, 6.753, 8.279], [0.376, 6.528, 6.46], [5.028, 0.92, 8.529], [9.349, 8.666, 10.61], [9.854, 1.72, 8.943], [5.696, 10.062, 8.029], [9.309, 6.097, 6.83], [1.32, 4.409, 7.442], [3.416, 3.91, 10.521], [8.049, 10.197, 21.879], [1.083, 8.76, 18.003], [2.795, 2.461, 23.644], [6.299, 3.833, 22.169], [2.675, 6.8, 14.06], [9.869, 8.799, 20.005], [4.551, 6.416, 23.272], [6.716, 9.944, 16.199], [2.799, 3.831, 22.171], [6.219, 9.993, 18.238], [9.798, 9.083, 22.172], [6.484, 1.096, 19.435], [6.302, 5.271, 23.695], [8.216, 2.173, 19.571], [1.017, 7.385, 19.56], [8.047, 7.671, 21.688], [1.051, 6.418, 23.272], [1.046, 7.67, 21.687], [9.799, 7.712, 23.645], [6.276, 8.855, 20.0], [2.832, 10.095, 18.364], [6.301, 10.521, 23.694], [2.785, 4.916, 18.279], [8.107, 9.033, 18.178], [7.994, 6.178, 17.919], [7.939, 3.707, 18.376], [2.796, 7.711, 23.647], [2.882, 1.06, 19.792], [2.798, 9.082, 22.173], [8.051, 6.418, 23.271], [4.544, 7.67, 21.688], [10.623, 6.46, 15.183], [1.049, 1.168, 23.269], [1.049, 10.196, 21.881], [1.087, 2.179, 19.603], [6.316, 6.337, 19.848], [2.819, 4.903, 16.174], [4.592, 8.766, 18.048], [1.045, 2.419, 21.685], [4.539, 6.071, 18.036], [9.726, 6.296, 19.796], [9.692, 4.874, 18.296], [8.057, 7.49, 19.57], [9.799, 10.521, 23.695], [4.542, 2.419, 21.686], [6.235, 4.838, 18.457], [1.051, 4.947, 21.882], [2.8, 10.52, 23.696], [2.708, 3.586, 19.931], [6.296, 2.463, 23.64], [2.779, 6.312, 19.794], [4.535, 7.425, 19.594], [2.802, 5.27, 23.697], [4.549, 1.169, 23.27], [9.796, 2.463, 23.641], [4.549, 4.946, 21.882], [6.297, 7.712, 23.643], [9.799, 3.833, 22.169], [5.093, 7.749, 14.562], [8.05, 1.169, 23.268], [4.548, 10.195, 21.882], [4.558, 0.773, 17.833], [4.478, 3.564, 18.031], [6.298, 9.083, 22.171], [4.586, 2.199, 19.481], [8.044, 2.422, 21.685], [6.121, 3.562, 20.072], [9.927, 10.085, 18.326], [9.8, 5.271, 23.695], [9.885, 3.579, 19.994], [8.05, 4.948, 21.879], [2.8, 8.819, 20.0], [1.324, 8.92, 15.326], [8.302, 9.952, 15.319], [1.706, 5.568, 14.9], [4.482, 0.499, 15.282], [0.84, 3.393, 17.903], [7.676, 4.183, 15.443], [8.448, 8.181, 15.063], [1.115, 0.818, 18.027], [6.161, 4.586, 16.321], [9.376, 7.067, 12.934], [0.984, 5.952, 18.042], [4.452, 4.154, 15.657], [4.672, 5.11, 14.204], [10.413, 2.206, 16.3], [6.523, 7.297, 15.981], [9.947, 10.124, 16.046], [2.36, 9.922, 13.739], [2.758, 10.088, 16.295], [9.254, 4.019, 16.262], [4.158, 2.472, 15.379]]}, "run_times": ["melt and quench of 2 cells with the learned potential PET-MAD, 64 runs (164 atoms): 3,528 to 5,524 s each on 4 vCPUs (AMD EPYC).", "r²SCAN relaxation, 128 runs (164 atoms): 132 to 892 s each on 16 vCPUs (AMD EPYC, Intel Xeon).", "HSE06 single point, 4 runs (164 atoms): 434 to 742 s each on 16 vCPUs (AMD EPYC, Intel Xeon)."]}